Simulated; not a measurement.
{"formula": "Rb3IrO6", "space_group": "P4/mnc", "property": "Bader charges", "method": {"name": "r²SCAN, with Bader's analysis of the density", "program": "our DFT code", "known_error": "In our tests on over 100 crystals, our DFT code's and VASP's mean charges of an element differed by 0.01 e in the median, and by about 0.3 e at most, in perchlorates, where our DFT code's match a calculation with all the electrons."}, "notes": ["A Bader charge is not an oxidation state: in a salt it's usually smaller, and in an alloy it also counts how the atoms share the space.", "Our own script averages the atoms' charges, and gives any maximum of the density on a bond between two like atoms of a non-metal or metalloid to those atoms.", "The values leave out spin–orbit coupling.", "The remaining notes are on the crystal's structure and ground state.", "Where the moments lie on non-metals, the gap in r²SCAN can be far narrower than a hybrid functional's.", "r²SCAN can choose the wrong magnetic order, or give one to a crystal that really has none."], "structure": {"cell": {"a": 6.337, "c": 9.214}, "sites": [["Rb", "2a", 0, 0, 0], ["Rb", "4d", 0, 0.5, 0.25], ["Ir", "2b", 0, 0, 0.5], ["O", "4e", 0, 0, 0.2997], ["O", "8h", 0.2466, 0.3565, 0]], "relaxed_in": "r²SCAN", "starting_structure": "a calculated one from the Alexandria database"}, "values": {"mean_charges_e": {"Rb": 0.89, "Ir": 2.7, "O": -0.89}, "mean_basin_volumes_Å3": {"Rb": 25.8, "Ir": 9.4, "O": 16.4}}, "ground_state": {"method": "r²SCAN", "program": "our DFT code", "energy_above_hull_meV_per_atom": 90, "magnetic_order": "antiferromagnetic"}, "run_times": {"this_property": ["Our DFT code, r²SCAN single point with Bader charges (20 atoms, 100 k-points, spin-polarised): 34 s on 16 vCPUs (Intel Xeon)."]}}